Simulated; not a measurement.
{"formula": "C2H6N4S", "space_group": "P-1", "property": "orbital make-up of the electronic states", "method": {"name": "r²SCAN+rVV10, with Löwdin's projections of the states", "program": "our DFT code", "known_error": "In our tests on 61 crystals, our DFT code and VASP agreed within 0.05 eV on a centre and 1 point on a share nine times in ten, but another choice of orbitals often changes a share by 10 to 60% of itself, and typically moves a centre by 0.1 eV, or by 0.3 for an early metal's d and 0.7 for a metal's p."}, "notes": ["Our DFT code projects the states on free atoms' orbitals, made orthogonal by Löwdin's method, and our own script averages over energy, so counts and shares are approximate.", "A shell's centre is the mean energy of the middle 80% of its filled states, over all its element's atoms, and its marks are the means around their 10% and 90% points. Its count includes its share of the bonds, so a formally empty shell has one too.", "Energies are from the valence-band top, and states are counted down to −12 eV. A shell may have gaps between its marks, so its centre is a mean and needn't be a level. Weight in a distant band can pull a mark far out, and the centre too.", "The shares of the highest filled and the lowest empty state are means over any states that are degenerate with them. Those within 0.3 eV can differ, since a flatter band nearby can outweigh that state.", "The rest of the states lies in shells that aren't named, such as most elements' outer s, or in no orbital, as between the atoms.", "The remaining notes are on the crystal's structure and ground state.", "In a crystal of molecules, the gap in r²SCAN+rVV10 was typically 35 to 45% narrower than by G₀W₀ in our tests."], "caution": "Some of these results are doubtful; see the notes after them.", "structure": {"cell": {"a": 6.637, "b": 6.971, "c": 12.408, "alpha": 91.53, "beta": 104.4, "gamma": 103.35}, "sites": [["C", "2i", 0.0273, 0.4893, 0.3184], ["C", "2i", 0.0452, 0.011, 0.1838], ["C", "2i", 0.2481, 0.0715, 0.5567], ["C", "2i", 0.2899, 0.6003, 0.0334], ["H", "2i", 0.2114, 0.8974, 0.6825], ["H", "2i", 0.2033, 0.4135, 0.8925], ["H", "2i", 0.2022, 0.2213, 0.6873], ["H", "2i", 0.2435, 0.7798, 0.5637], ["H", "2i", 0.2416, 0.3008, 0.0179], ["H", "2i", 0.2367, 0.3591, 0.5738], ["H", "2i", 0.2431, 0.7454, 0.894], ["H", "2i", 0.2863, 0.9559, 0.4131], ["H", "2i", 0.2793, 0.2041, 0.4151], ["H", "2i", 0.3083, 0.8926, 0.0198], ["H", "2i", 0.3318, 0.4935, 0.1867], ["H", "2i", 0.3725, 0.7497, 0.1868], ["N", "2i", 0.1324, 0.0571, 0.8127], ["N", "2i", 0.1411, 0.5646, 0.7465], ["N", "2i", 0.2371, 0.9038, 0.6055], ["N", "2i", 0.226, 0.2301, 0.6097], ["N", "2i", 0.2328, 0.4233, 0.9768], ["N", "2i", 0.2985, 0.7623, 0.9784], ["N", "2i", 0.2841, 0.0806, 0.4557], ["N", "2i", 0.342, 0.616, 0.1445], ["S", "2i", 0.2633, 0.5655, 0.4078], ["S", "2i", 0.2946, 0.107, 0.1825]], "relaxed_in": "r²SCAN+rVV10", "starting_structure": "a measured one from the Crystallography Open Database"}, "values": {"filled_shells": {"C 2p": {"electrons_per_atom": 2.0, "centre_eV": -4.85, "lower_mark_eV": -8.7, "upper_mark_eV": -3.3}, "H 1s": {"electrons_per_atom": 0.5, "centre_eV": -7.96, "lower_mark_eV": -10.8, "upper_mark_eV": -6.6}, "N 2p": {"electrons_per_atom": 4.0, "centre_eV": -4.9, "lower_mark_eV": -9.8, "upper_mark_eV": -0.8}, "S 3p": {"electrons_per_atom": 4.4, "centre_eV": -1.67, "lower_mark_eV": -5.7, "upper_mark_eV": -0.1}}, "shares_within_0.3_eV_of_the_valence_band_top_percent": {"S 3p": 66, "N 2p": 31, "H 1s": 1, "the rest": 1}, "shares_within_0.3_eV_of_the_conduction_band_bottom_percent": {"C 2p": 38, "N 2p": 32, "S 3p": 5, "H 1s": 4, "the rest": 21}, "shares_of_the_highest_filled_state_percent": {"S 3p": 67, "N 2p": 31, "C 2p": 1, "the rest": 1}, "shares_of_the_lowest_empty_state_percent": {"C 2p": 37, "N 2p": 32, "S 3p": 5, "H 1s": 4, "the rest": 22}}, "ground_state": {"method": "r²SCAN+rVV10", "program": "our DFT code", "energy_above_hull_meV_per_atom": 41, "magnetic_order": "none"}, "notes_on_the_results": {"notes": ["What a shell has below the lowest energy that is counted, as in the 2s bands of N, O and F, is left out, so its count can be short. That limit may run through a band here, so the marks and centres of H 1s may depend on it.", "The remaining notes are on the crystal's structure and ground state.", "Another structure of this formula, a measured one (COD 2016488) in space group C2/c, made of separate C₂H₆N₄S molecules, lies 6 meV per atom below the crystal."]}, "run_times": {"this_property": ["Our DFT code, r²SCAN+rVV10 single point with density of states (52 atoms, 48 k-points, 360-point k-mesh for the density of states): 74 s on 16 vCPUs (AMD EPYC)."]}}